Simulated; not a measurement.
{"formula": "ZnInAlSe4", "space_group": "I-4", "property": "effective masses", "method": {"name": "r²SCAN+rVV10 without spin–orbit coupling or phonons, as the bare bands' conductivity masses, averaged over each edge's carriers at 300 K", "program": "The DFT code and BoltzTraP2 26.3.1", "known_error": "In our tests against HSE06 with spin–orbit coupling, r²SCAN's mean masses were 8% off for the electrons of 12 semiconductors and 13% off for the holes of nine, which were mostly too light."}, "notes": ["A carrier's mass is the harmonic mean over directions.", "The distance to the next band is the least at one k-point, among the states within 0.1 eV of the edge.", "Spin–orbit coupling on its heavy atoms can change the masses markedly.", "Spin–orbit coupling splits a degenerate valence top, and can make the holes' density-of-states mass lighter.", "The remaining notes are on the crystal's structure and ground state.", "The gap in r²SCAN+rVV10 is typically 20 to 30% too narrow, by our tests."], "structure": {"cell": {"a": 5.711, "c": 10.931}, "sites": [["Zn", "2a", 0, 0, 0], ["In", "2b", 0, 0, 0.5], ["Al", "2c", 0, 0.5, 0.25], ["Se", "8g", 0.2337, 0.2449, 0.8614]], "relaxed_in": "r²SCAN+rVV10", "starting_structure": "a calculated one, made by putting other elements into a structure from the Materials Project or the Crystallography Open Database and relaxing it with the learned potential PET-OMat"}, "values": {"electron_mass_mₑ": 0.2, "electron_masses_by_direction_mₑ": {"in the ab plane": 0.17, "along c": 0.29}, "electron_density_of_states_mass_mₑ": 0.19, "effective_density_of_conduction_states_at_300_K_per_cm3": 2.2e+18, "conduction_bottom_at": "Γ", "distance_to_the_next_conduction_band_eV": 1.35, "hole_mass_mₑ": 0.87, "hole_masses_by_direction_mₑ": {"in the ab plane": 0.87, "along c": 0.88}, "hole_density_of_states_mass_mₑ": 1.9, "effective_density_of_valence_states_at_300_K_per_cm3": 6.6e+19, "valence_top_at": "Γ", "distance_to_the_next_valence_band_eV": 0.0}, "ground_state": {"method": "r²SCAN+rVV10", "program": "dft", "energy_above_hull_meV_per_atom": 0, "magnetic_order": "none"}, "notes_on_the_results": {"notes": ["Two bands meet at the valence top."]}, "run_times": {"this_property": ["r²SCAN+rVV10 single point with band energies (7 atoms, 4×4×4 k-mesh, bands at 48 k-points): 15 s on 4 vCPUs (AMD EPYC).", "r²SCAN+rVV10 single point with band energies, 5 runs (7 atoms, 4×4×4 k-mesh): from 11 s to 15 s (both of those: bands at 320 k-points) on 16 vCPUs, summing to 66 s.", "BoltzTraP2, band interpolation and Boltzmann transport (7 atoms, 4 bands, 801 irreducible k-points): 30 s on 4 vCPUs (AMD EPYC).", "Together these used 21 vCPU-minutes."]}}